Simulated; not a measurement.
{"formula": "LaNbO4", "space_group": "I4_1/amd", "property": "elastic stiffness", "method": {"name": "r²SCAN, from the stresses under strains of about 1% with the atoms relaxed, at 0 K", "program": "dft", "known_error": "In our tests of r²SCAN on semiconductors and insulators without moments, the bulk modulus was typically 6% from the measured one (167 crystals), and the shear modulus 4%, mostly too high (57)."}, "notes": ["The constants are the independent ones, in Voigt's notation, with x along a and y in the plane of a and b.", "The first three moduli are a polycrystal's, as Hill's means of Reuss's and Voigt's bounds, and they give the sound speeds and the Debye temperature. The hydrostatic bulk modulus is a single crystal's, in the limit of zero pressure. The minimum conductivity is Cahill's estimate of what vibrations alone would carry in the same solid fully disordered, at high temperature, and isn't the crystal's.", "An elastically stable crystal can still have unstable vibrations.", "The remaining notes are on the crystal's structure and ground state.", "In a wide-gap oxide of Ti, V, Nb, Ta, Mo or W, the gap in r²SCAN is typically 0 to 15% below the measured edge of absorption, by our tests."], "caution": "Some of these results are doubtful; see the notes after them.", "values": {"bulk_modulus_GPa": 115, "shear_modulus_GPa": 35.3, "young_modulus_GPa": 96.0, "poisson_ratio": 0.36, "elastically_stable": true, "elastic_constants_GPa": {"C11": 199, "C12": 48.9, "C13": 76.2, "C33": 253, "C44": 31.7, "C66": 9.8}, "density_g_per_cm3": 4.96, "hydrostatic_bulk_modulus_GPa": 114, "bulk_modulus_bounds_GPa": [114, 117], "shear_modulus_bounds_GPa": [25.9, 44.6], "universal_anisotropy_index": 3.6, "bulk_over_shear_modulus": 3.27, "young_moduli_along_x_y_z_GPa": [173, 173, 206], "linear_compressibilities_along_x_y_z_per_TPa": [3.45, 3.45, 1.88], "longitudinal_sound_speed_km_per_s": 5.73, "transverse_sound_speed_km_per_s": 2.67, "mean_sound_speed_km_per_s": 3.0, "debye_temperature_K": 351, "minimum_lattice_thermal_conductivity_W_per_m_K": 0.95}, "measured": ["Measured on LaNbO4 (C2/c): bulk modulus 111 GPa.", "Measured on LaNbO4 (monoclinic, C2/c): density 5.906 g/cm³ (powder, X-ray density, XRD unit cell)."], "structure": {"origin_choice": 2, "cell": {"a": 7.589, "c": 6.881}, "sites": [["La", "4a", 0, 0.75, 0.125], ["Nb", "4b", 0, 0.25, 0.375], ["O", "16h", 0, 0.0657, 0.1996]], "relaxed_in": "r²SCAN", "starting_structure": "a calculated one from the Alexandria database"}, "ground_state": {"method": "r²SCAN", "program": "dft", "energy_above_hull_meV_per_atom": 77, "magnetic_order": "none"}, "notes_on_the_results": {"notes": ["The crystal is so anisotropic that its polycrystal's shear modulus, and what follows from that, is only a rough guide.", "The remaining notes are on the crystal's structure and ground state.", "The crystal lies 77 meV per atom above another structure of this formula, a measured one (COD 1525401) in space group C2/c."]}, "run_times": {"this_property": ["r²SCAN relaxation in a fixed cell for the elastic constants, 4 runs (12 atoms, 5×5×5 k-mesh): from 7 s (3 steps) to 11 s (5 steps) on 16 vCPUs (AMD EPYC), summing to 36 s."]}}